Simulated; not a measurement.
{"formula": "CsKNpO4", "space_group": "I4mm", "property": "effective masses", "method": {"name": "r²SCAN without spin–orbit coupling or phonons, as the bare bands' conductivity masses, averaged over each edge's carriers at 300 K", "program": "The DFT code and BoltzTraP2 26.3.1"}, "notes": ["A carrier's mass is the harmonic mean over directions.", "The distance to the next band is the least at one k-point, among the states within 0.1 eV of the edge.", "The masses are averaged over magnetic domains.", "The moments are held in their order, which a real crystal may have lost at 300 K. Another order, even of nearly the same energy, can halve or double a heavy mass.", "Values are capped at 50 mₑ. A heavier mass is only rough, and the interpolation's noise can make it far too light.", "In reality an actinide's 5f bands are much changed by spin–orbit coupling and by correlation, which are left out, so the figures for any edge that is made of them are only a rough guide.", "The remaining notes are on the crystal's structure and ground state.", "A partly filled 5f shell has several states in r²SCAN, and a calculation can end in one that is up to 0.1 eV per atom above the lowest, with another gap and another ranking of the magnetic orders.", "The ground state's moments on neptunium are the spins alone, without the orbital moments that spin–orbit coupling brings. The real moments on neptunium, and their order, may be quite different, or they may vanish.", "r²SCAN puts the filled 5f levels of neptunium too high and the empty ones too low, so the real gap may be much wider than r²SCAN's, as it was by 1.5 to 2 eV in our tests of three dioxides.", "With spin–orbit coupling a gap in r²SCAN is usually too narrow, so it needn't be nearer the real one than the gap without.", "r²SCAN can choose the wrong magnetic order, or give one to a crystal that really has none."], "caution": "Some of these results are doubtful; see the notes after them.", "structure": {"cell": {"a": 4.34, "c": 14.511}, "sites": [["Cs", "2a", 0, 0, 0], ["K", "2a", 0, 0, 0.2939], ["Np", "2a", 0, 0, 0.6626], ["O", "2a", 0, 0, 0.5318], ["O", "2a", 0, 0, 0.7936], ["O", "4b", 0, 0.5, 0.1645]], "relaxed_in": "r²SCAN", "starting_structure": "a calculated one from the Alexandria database"}, "values": {"electron_mass_mₑ": 2.3, "electron_masses_by_direction_mₑ": {"in the ab plane": 1.5, "along c": "over 50"}, "electron_density_of_states_mass_mₑ": 7.3, "effective_density_of_conduction_states_at_300_K_per_cm3": 4.9e+20, "distance_to_the_next_conduction_band_of_its_spin_eV": 0.0, "hole_mass_mₑ": "over 50", "hole_masses_by_direction_mₑ": {"in the ab plane": "over 50", "along c": "over 50"}, "hole_density_of_states_mass_mₑ": 41, "effective_density_of_valence_states_at_300_K_per_cm3": 6.6e+21, "distance_to_the_next_valence_band_of_its_spin_eV": 0.4}, "ground_state": {"method": "r²SCAN", "program": "dft", "energy_above_hull_meV_per_atom": 15, "magnetic_order": "antiferromagnetic"}, "notes_on_the_results": {"notes": ["Electrons: 1.53 mₑ in the ab plane and 7200 along c, with a harmonic mean of 2.30. Their density-of-states mass, with all bands and valleys, is 7.28 mₑ. Two bands of one spin meet at the edge, to within 5 meV.", "Holes: 7100 mₑ in the ab plane and over 100000 along c, with a harmonic mean of 11000. Their density-of-states mass, with all bands and valleys, is 41.2 mₑ. At the edge's own wavevector, the next band of its spin lies 0.93 eV lower. Among the states within 0.1 eV of the edge, that vertical distance falls to about 0.40 eV.", "The gap of these bands, 1.66 eV, is well under HSE06's, 3.45, so their edges may be other states than the real ones, or have other shapes.", "The magnetic cell is twice as large as the crystal's primitive cell. That folds the bands, so the next band can be the same one, brought from another wavevector."], "on_the_method": {"known_error": "We have no test on magnets or on bands as narrow as its holes', whose masses depend strongly on the functional, and whose real carriers often hop as small polarons."}}, "run_times": {"this_property": ["r²SCAN single point with band energies, 6 runs (14 atoms, 144 k-points, spin-polarised): from 41 s (bands at 2 k-points) to 61 s (bands at 215 k-points) on 16 vCPUs, summing to 5.2 min.", "BoltzTraP2, band interpolation and Boltzmann transport (14 atoms, 10 bands, 412 irreducible k-points): 6 s on 4 vCPUs (AMD EPYC).", "Together these used 83 vCPU-minutes."]}}